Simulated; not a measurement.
{"formula": "Hf2(CN2)N2", "space_group": "P-3m1", "property": "point defect", "of": {"defect": "interstitial Cu"}, "method": {"name": "HSE06 supercell at one k-point, with the atoms held where r²SCAN left them after a search in PBEsol, and corrected for its size", "program": "VASP 6.6.1, with our DFT code for the band gap and the permittivities, and pydefect 0.10.1 for the correction", "known_error": "Twelve levels of V to Ni in five semiconductors, none an oxide or halide, lay 0.2 eV too near the valence band on average and up to 0.75."}, "notes": ["Charges from +3 to −1 were calculated, in a supercell of 63 atoms whose images lie 10.1 Å apart. There, at one mean-value k-point, away from Γ, VASP relaxed 14 defect structures with PBEsol, and then, with r²SCAN, the best at each charge that the defect held. A relaxation stops, often at its first step in the second functional, once it is predicted to gain under 4 meV more in the first or 8 meV in the second, and that gain is counted. One that runs out of steps may have up to 50 meV left. The size correction (after Kumagai and Oba) uses a static permittivity of 16.9 to 18.3 by axis.", "Where Cu has a partly filled d or f shell, its levels are less sure, since its structures and spins come from semilocal functionals, and a hybrid too can misplace such a shell.", "Only its likeliest places were calculated, so a lower one may have been missed. Only the nearest neighbours are listed, so longer bonds may be left out.", "The remaining notes are on the crystal's structure and ground state.", "The gap in r²SCAN is typically 20 to 30% too narrow, by our tests."], "caution": "Some of these results are doubtful; see the notes after them.", "values": {"host_band_gap_eV": 3.54, "stable_charges": [1, -1], "transition_levels": [{"charges": "+1/-1", "above_valence_band_eV": 2.66, "below_conduction_band_eV": 0.89}]}, "structure": {"cell": {"a": 3.515, "c": 8.04}, "sites": [["Hf", "2d", "1/3", "2/3", 0.3358], ["C", "1a", 0, 0, 0], ["N", "2c", 0, 0, 0.1524], ["N", "2d", "1/3", "2/3", 0.6057]], "relaxed_in": "r²SCAN", "starting_structure": "a calculated one, made by putting other elements into a structure from the Materials Project or the Crystallography Open Database and relaxing it with the learned potential PET-OMat"}, "ground_state": {"method": "r²SCAN", "program": "our DFT code", "energy_above_hull_meV_per_atom": 0, "magnetic_order": "none"}, "notes_on_the_results": {"notes": ["VASP then ran HSE06 on five of the defect's structures and on the perfect cell, with the atoms held. Those are the states that were stable in r²SCAN or might become so, with any other spin that lay lowest in PBEsol but that neither of the two could hold, and the hybrid hasn't tested any other charge. The valence-band top is the perfect cell's highest level, moved by r²SCAN's step from its k-point to the true top, and the gap of 3.5 eV is HSE06's by our DFT code. These values leave out spin–orbit coupling, which hardly changes the ground state's gap.", "As the Fermi level rises through the gap, the defect's charge goes from +1 to −1. (+1/−1) lies 2.66 eV above the valence-band top and 0.89 eV below the conduction-band bottom. It takes more than one electron at once (negative U), and there the charge 0 lies 0.30 eV higher.", "Counting from the valence-band top, the study from r²SCAN's energies, in the same gap, has (+1/−1) at 2.46 eV.", "At a charge of +1, it has 4 N at 2.06 Å and 3 C at 2.38 Å. At a charge of −1, it has 3 C at 1.90 to 2.56 Å, 2 N at 2.05 to 2.30 Å and 1 Hf at 2.76 Å.", "HSE06 often makes so wide a gap too narrow, by a few tenths of an eV or, in the widest, by over 2 eV, so levels may lie further from one edge or both than is given, and one just inside the true gap may be missed."]}, "run_times": {"this_property": ["Our DFT code, r²SCAN single point (7 atoms, 144 k-points): 6 s on 4 vCPUs (AMD EPYC).", "Our DFT code, HSE06 single point with band energies (7 atoms, 144 k-points, bands at 1 k-point): 23 s on 16 vCPUs (AMD EPYC).", "Our DFT code, r²SCAN single point with band energies (7 atoms, 243 k-points, bands at 4 k-points): 6 s on 4 vCPUs (AMD EPYC).", "Our DFT code, r²SCAN DFPT Γ-point phonons, permittivity and Born charges with their ground state (7 atoms, 144 k-points, further k-points of its own for the field's response): 16 s on 16 vCPUs (AMD EPYC).", "pydefect, finite-size charge corrections, 20 runs: 2 to 3 s each on 4 vCPUs, summing to 46 s.", "Its runs, timed or not, include those on the perfect crystal, and the semilocal search for the defect's structures."]}}